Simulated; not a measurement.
{"formula": "Ti2CTe", "space_group": "P6_3/mmc", "property": "relaxed structure and formation energy", "method": {"name": "r²SCAN", "program": "dft", "known_error": "On compounds other than oxides and halides in our tests, it missed measured formation enthalpies by 0.06 eV per atom and volumes by 1.6% on average. Its competing phases and elements may have used any of our builds. Put on one zero, their energies agreed within 0.13 meV per atom in nine of ten, but about one magnetic run in fifty ended in another state."}, "notes": ["A learned potential took the relaxation's first steps, and DFT finished it. No distortion of lower symmetry was looked for, except any that an order of spins or orbitals brings, so the crystal may be unstable against one.", "The values with spin–orbit coupling rest on a further run, with no atom moved. All the others leave it out.", "The hull is built from a list of measured and predicted phases of these elements, in the same method. Most of those were relaxed by a learned potential and then loosely by DFT, which in a few left the potential's cell as it was.", "In our tests the cohesive energies of 22 transition metals missed by 0.4 eV per atom on average, and a compound carries its elements' errors in proportion.", "The states at the Fermi level are averaged over about 0.1 eV.", "The formation energy is relative to ω-Ti (lower in r²SCAN than its usual form), graphite and trigonal Te.", "Our list of phases has no other structure of this formula, so none was compared."], "values": {"formation_energy_eV_per_atom": -0.838, "energy_above_hull_meV_per_atom": 88, "cohesive_energy_eV_per_atom": 5.65, "band_gap_eV": 0.0, "states_at_fermi_level_per_eV_per_atom": 0.32, "unenhanced_sommerfeld_coefficient_mJ_per_K2_per_mol_of_atoms": 0.75, "density_g_per_cm3": 6.47, "volume_Å3_per_atom": 15.1, "magnetic_order": "none", "formation_energy_with_spin_orbit_eV_per_atom": -0.834, "band_gap_with_spin_orbit_eV": 0.0, "states_at_fermi_level_with_spin_orbit_per_eV_per_atom": 0.32, "dimensions_of_bonding": 3, "is_polar": false, "nearest_neighbours_Å": {"Ti–C": 2.2, "Ti–Te": 2.82}, "neighbours": {"Ti": "3 C at 2.20 Å, 3 Te at 2.82 Å and 9 Ti (3 at 2.85 and 6 at 3.35 Å) [TiC₃Te₃ octahedron, angles 73 to 99°]", "C": "6 Ti at 2.20 Å", "Te": "6 Ti at 2.82 Å and 6 Te at 3.35 Å"}, "lowest_mixture_of_other_formulas": [{"formula": "Ti6C5", "space_group": "C2/m", "share_of_atoms": 0.55, "formation_energy_eV_per_atom": -0.984, "structure_is_from": "Alexandria"}, {"formula": "Ti3Te4", "space_group": "C2/m", "share_of_atoms": 0.394, "formation_energy_eV_per_atom": -0.864, "structure_is_from": "the Materials Project"}, {"formula": "Ti5Te4", "space_group": "I4/m", "share_of_atoms": 0.056, "formation_energy_eV_per_atom": -0.788, "structure_is_from": "the Materials Project"}], "energy_above_that_mixture_meV_per_atom": 88}, "structure": {"cell": {"a": 3.354, "c": 12.402}, "sites": [["Ti", "4f", "1/3", "2/3", 0.5842], ["C", "2a", 0, 0, 0], ["Te", "2c", "1/3", "2/3", 0.25]], "relaxed_in": "r²SCAN", "before_relaxation": {"source": "a calculated one from the Alexandria database", "space_group": "P6_3/mmc", "cell": {"a": 3.353, "c": 12.488}, "sites": [["Ti", "4f", "1/3", "2/3", 0.584], ["C", "2a", 0, 0, 0], ["Te", "2c", "1/3", "2/3", 0.25]]}}, "notes_on_the_results": {"notes": ["Through its 3 C and 3 Te, Ti shares a face with 1 Ti, edges with 9 Ti, and corners with 9 Ti (Ti–C/Te–Ti 140 to 180°).", "The relaxed crystal is itself among the listed phases, one built by analogy with a form of Ti₂CS.", "No lower state came from starting with parallel spins."]}, "run_times": {"relaxation_and_ground_state": ["The learned potential PET-MAD, first guess at the structure, which DFT may not use (8 atoms): 10 s on 4 vCPUs (AMD EPYC).", "r²SCAN single point, 5 runs (8 atoms): from 5 s (98 k-points, spin-polarised) to 13 s (900 k-points) on 4 vCPUs, summing to 40 s.", "r²SCAN relaxation (8 atoms, 363 k-points, 5 steps): 7 s on 4 vCPUs (AMD EPYC).", "r²SCAN single point with band energies (8 atoms, 576 k-points, bands at 184 k-points): 9 s on 4 vCPUs (AMD EPYC).", "r²SCAN single point with density of states (8 atoms, 243 k-points, 1,944-point k-mesh for the density of states): 10 s on 4 vCPUs (Intel Xeon).", "r²SCAN+SOC single point with density of states (8 atoms, 243 k-points, 1,944-point k-mesh for the density of states): 23 s on 16 vCPUs (Intel Xeon).", "Together these used 11 vCPU-minutes."]}}